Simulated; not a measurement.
{"formula": "CrO(OH)", "space_group": "R3m", "property": "relaxed structure and formation energy", "method": {"name": "r²SCAN+U+rVV10 (U = 1 eV on Cr)", "program": "dft", "known_error": "On oxides and halides with a U in our tests, it missed measured formation enthalpies by 0.03 eV per atom and volumes by 2% on average. Its competing phases and elements may have used any of our builds. Put on one zero, their energies agreed within 0.13 meV per atom in nine of ten, but about one magnetic run in fifty ended in another state."}, "notes": ["A learned potential took the relaxation's first steps, and DFT finished it. No distortion of lower symmetry was looked for, except any that an order of spins or orbitals brings, so the crystal may be unstable against one.", "The hull is built from a list of measured and predicted phases of these elements, in the same method. Most of those were relaxed by a learned potential and then loosely by DFT, which in a few left the potential's cell as it was.", "The energies of the metals with a U, and of O₂, F₂ and Cl₂, each have a shift that is fitted to measured formation enthalpies.", "The formation energy leaves out zero-point energy, which matters with so much hydrogen.", "A label such as O1 counts that element's sites, in the structure's order.", "The formation energy is relative to Cr's fitted energy, O₂'s fitted energy and H₂ molecules.", "A real form can lie above another if it is made at high pressure or temperature. DFT can also misrank two forms, as r²SCAN puts rutile above anatase, and hcp Co above bcc.", "Its gap is called direct or indirect in the zone of the magnetic cell, which is twice as large as the crystal's primitive cell and folds its bands.", "In our tests on oxides, the gap in r²SCAN with a U missed measured ones by 0.5 eV on average, and was about as often too wide as too narrow.", "r²SCAN+U+rVV10 can choose the wrong magnetic order, or give one to a crystal that really has none."], "caution": "Some of these results are doubtful; see the notes after them.", "structure": {"cell": {"a": 2.978, "c": 13.428}, "sites": [["Cr", "3a", 0, 0, 0], ["O", "3a", 0, 0, 0.4051], ["O", "3a", 0, 0, 0.5892], ["H", "3a", 0, 0, 0.5107]], "relaxed_in": "r²SCAN+U+rVV10 (U = 1 eV on Cr)", "before_relaxation": {"source": "a measured one, of the deuterated compound, from the Crystallography Open Database", "space_group": "R3m", "cell": {"a": 2.985, "c": 13.48}, "sites": [["Cr", "3a", 0, 0, 0], ["O", "3a", 0, 0, 0.4], ["O", "3a", 0, 0, 0.5909], ["H", "3a", 0, 0, 0.5132]]}}, "values": {"formation_energy_eV_per_atom": -1.913, "energy_above_hull_meV_per_atom": 20, "band_gap_eV": 3.1, "gap_is_direct": true, "least_direct_gap_eV": 3.1, "density_g_per_cm3": 4.1, "volume_Å3_per_atom": 8.6, "magnetic_order": "antiferromagnetic", "kind_of_order_is_decided_in_this_method": true, "net_moment_μB_per_formula_unit": 0.0, "dimensions_of_bonding": 3, "is_polar": true, "nearest_neighbours_Å": {"O–H": 1.05, "Cr–O": 1.97}, "neighbours": {"Cr": "6 O (3 at 1.97 and 3 at 2.01 Å) [CrO₆ octahedron, angles 83 to 98°]", "O1": "1 H at 1.42 Å and 3 Cr at 1.97 Å", "O2": "1 H at 1.05 Å and 3 Cr at 2.01 Å", "H": "2 O at 1.05 and 1.42 Å (180° apart)"}, "shortest_distances_of_other_pairs_Å": {"Cr–Cr": 2.98}, "lowest_mixture_of_other_formulas": [{"formula": "Cr(OH)3", "space_group": "R-3", "share_of_atoms": 0.583, "formation_energy_eV_per_atom": -1.58, "structure_is_by_analogy": true}, {"formula": "Cr2O3", "space_group": "R-3c", "share_of_atoms": 0.417, "formation_energy_eV_per_atom": -2.386, "structure_is_from": "the Materials Project"}], "energy_above_that_mixture_meV_per_atom": 2}, "measured": ["Measured at an unlisted temperature: a = 2.985 Å and c = 13.480 Å (Christensen et al., Journal of Solid State Chemistry, 1977; COD 9012133). That crystal had deuterium in place of hydrogen. The relaxed volume is 0.8% smaller. In the measured cell, the relaxed fractional coordinates put every atom within 0.07 Å of its measured place.", "Measured on CrO(OH) (bracewellite, Pnma): density 4.47 g/cm³ (single crystal).", "Measured on CrO(OH) (bracewellite, Pnma): density 4.286 g/cm³ (calculated from X-ray cell).", "Measured on Cr2O3(H2O) (phase not stated): formation enthalpy -358 kcal/mol (298 K).", "Measured on Cr2O3(H2O) (phase not stated): formation enthalpy -360 kcal/mol (298 K).", "Measured on CrOOH (phase not stated): optical gap 3.0 eV (n-type inner layer of passive film on Cr, pH 8.5 buffer, photocurrent spectroscopy).", "Measured: volume 8.56 Å³/atom (300 K, diffraction).", "Measured: volume 8.67 Å³/atom (diffraction)."], "notes_on_the_results": {"notes": ["Through its 6 O, Cr shares edges with 6 Cr.", "The crystal lies 20 meV per atom above another structure of this formula, a measured one (COD 1008756) in space group Pmn2_1. That structure has a formation energy of −1.933 eV per atom and 7.8 Å³ per atom, and is listed with 8 atoms in its primitive cell. On its own mesh of k-points, that structure's gap is 2.9 eV in r²SCAN+U+rVV10 (a full calculation may find another magnetic order, and a gap that differs by about 1 eV).", "The relaxed crystal is itself among the listed phases, one from the Materials Project, and the Materials Project or the COD lists a sample in its space group.", "In its magnetic order, a distortion strains the crystal by up to 0.6%, which is averaged out in the structure that is given.", "Occupations of the d shells' natural orbitals, out of 1 for each spin, with U = 1 eV on Cr: Cr, majority 0.98 × 3, 0.31, 0.30 and minority 0.24 × 2, 0.09 × 2, 0.07."]}, "run_times": {"relaxation_and_ground_state": ["r²SCAN+U+rVV10 single point, 9 runs: from 5 s (4 atoms, 256 k-points, light settings) to 19 s (16 atoms, 64 k-points, spin-polarised, light settings) on 4 vCPUs (AMD EPYC), summing to 96 s.", "r²SCAN+U+rVV10 single point (16 atoms, 400 k-points, spin-polarised): 15 s on 16 vCPUs (AMD EPYC).", "r²SCAN+U+rVV10 relaxation (4 atoms, 256 k-points, spin-polarised, 9 steps): 13 s on 4 vCPUs (AMD EPYC).", "r²SCAN+U+rVV10 relaxation, 6 runs (spin-polarised): from 5 s (4 atoms, 1,323 k-points, 2 steps) to 16 s (16 atoms, 80 k-points, 7 steps) on 16 vCPUs (AMD EPYC), summing to 56 s.", "r²SCAN+U+rVV10 single point with band energies, 2 runs (8 atoms, 800 k-points, spin-polarised): 11 s (bands at 5 k-points) and 15 s (bands at 234 k-points) on 16 vCPUs (AMD EPYC).", "Together these used 33 vCPU-minutes."]}}